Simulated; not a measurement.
{"formula": "TiTe5", "space_group": "Cmcm", "property": "band gap", "method": {"name": "HSE06, without phonons or spin–orbit coupling, but for the values that name the coupling", "program": "dft", "known_error": "In our tests HSE06 closed several narrow gaps, of up to 0.3 eV, and an optical one of 0.75 eV. A zero can also be false where the real crystal has a lower symmetry."}, "notes": ["The calculation keeps the crystal's symmetry, so it could miss a gap that needs orbitals or charges to order, or atoms to pair."], "caution": "The crystal's structure or ground state is in some doubt; see the notes after the results.", "structure": {"cell": {"a": 3.903, "b": 14.422, "c": 13.619}, "sites": [["Ti", "4c", 0, 0.1863, 0.25], ["Te", "4c", 0, 0.8339, 0.25], ["Te", "8f", 0, 0.2901, 0.0683], ["Te", "8f", 0, 0.4247, 0.6504]], "relaxed_in": "r²SCAN+rVV10", "starting_structure": "a calculated one, made by putting other elements into a structure from the Materials Project or the Crystallography Open Database and relaxing it with the learned potential PET-OMat"}, "values": {"band_gap_eV": 0.0, "band_gap_with_spin_orbit_eV": 0.0}, "ground_state": {"method": "r²SCAN+rVV10", "program": "dft", "energy_above_hull_meV_per_atom": 5, "band_gap_eV": 0.0, "band_gap_with_spin_orbit_eV": 0.0, "magnetic_order": "none"}, "notes_on_the_results": {"notes": ["The valence and conduction bands overlap, by at least 0.18 eV.", "When HSE06 is made self-consistent with spin–orbit coupling, any gap is still under 0.05 eV.", "The remaining notes are on the crystal's structure and ground state.", "The ground state's bands, in r²SCAN+rVV10, touch or overlap only slightly, and that functional can close a real gap."]}, "run_times": {"this_property": ["HSE06 single point with band energies (12 atoms, 40 k-points, bands at 11 k-points): 5.8 min on 16 vCPUs (AMD EPYC).", "HSE06 single point (12 atoms, 40 k-points): 4.1 min on 16 vCPUs (AMD EPYC).", "HSE06+SOC single point with band energies (12 atoms, 40 k-points, bands at 4 k-points): 2.1 h on 16 vCPUs (AMD EPYC).", "Together these used 36 vCPU-hours."]}}